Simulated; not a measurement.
{"formula": "C12H22O4", "space_group": "P-1", "property": "orbital make-up of the electronic states", "method": {"name": "r²SCAN+rVV10, with Löwdin's projections of the states", "program": "our DFT code", "known_error": "In our tests on 61 crystals, our DFT code and VASP agreed within 0.05 eV on a centre and 1 point on a share nine times in ten, but another choice of orbitals often changes a share by 10 to 60% of itself, and typically moves a centre by 0.1 eV, or by 0.3 for an early metal's d and 0.7 for a metal's p."}, "notes": ["Our DFT code projects the states on free atoms' orbitals, made orthogonal by Löwdin's method, and our own script averages over energy, so counts and shares are approximate.", "A shell's centre is the mean energy of the middle 80% of its filled states, over all its element's atoms, and its marks are the means around their 10% and 90% points. Its count includes its share of the bonds, so a formally empty shell has one too.", "What a shell has below the lowest energy that is counted, as in the 2s bands of N, O and F, is left out, so its count can be short.", "Energies are from the valence-band top, and states are counted down to −12 eV. A shell may have gaps between its marks, so its centre is a mean and needn't be a level. Weight in a distant band can pull a mark far out, and the centre too.", "The shares of the highest filled and the lowest empty state are means over any states that are degenerate with them. Those within 0.3 eV can differ, since a flatter band nearby can outweigh that state.", "The remaining notes are on the crystal's structure and ground state.", "In a crystal of molecules, the gap in r²SCAN+rVV10 was typically 35 to 45% narrower than by G₀W₀ in our tests."], "caution": "Some of these results are doubtful; see the notes after them.", "values": {"filled_shells": {"C 2p": {"electrons_per_atom": 2.8, "centre_eV": -4.6, "lower_mark_eV": -8.3, "upper_mark_eV": -1.9}, "H 1s": {"electrons_per_atom": 0.7, "centre_eV": -4.53, "lower_mark_eV": -9.0, "upper_mark_eV": -1.7}, "O 2p": {"electrons_per_atom": 4.4, "centre_eV": -3.29, "lower_mark_eV": -7.8, "upper_mark_eV": -0.5}}, "shares_within_0.3_eV_of_the_valence_band_top_percent": {"O 2p": 60, "C 2p": 28, "H 1s": 8, "the rest": 4}, "shares_within_0.3_eV_of_the_conduction_band_bottom_percent": {"H 1s": 43, "C 2p": 12, "O 2p": 1, "the rest": 43}, "shares_of_the_highest_filled_state_percent": {"O 2p": 60, "C 2p": 27, "H 1s": 9, "the rest": 4}, "shares_of_the_lowest_empty_state_percent": {"H 1s": 46, "C 2p": 11, "O 2p": 2, "the rest": 41}}, "structure": {"cell": {"a": 7.984, "b": 9.381, "c": 9.328, "alpha": 68.2, "beta": 68.79, "gamma": 67.62}, "sites": [["C", "2i", -0.0047, 0.3184, 0.4674], ["C", "2i", 0.0699, 0.8261, 0.723], ["C", "2i", 0.1422, 0.2619, 0.3273], ["C", "2i", 0.1829, 0.5298, 0.128], ["C", "2i", 0.2085, 0.1052, 0.8569], ["C", "2i", 0.2758, 0.3706, 0.2295], ["C", "2i", 0.3111, 0.933, 0.9315], ["C", "2i", 0.3428, 0.2089, 0.7679], ["C", "2i", 0.3954, 0.0349, 0.2769], ["C", "2i", 0.4468, 0.4948, 0.2883], ["C", "2i", 0.4703, 0.8636, 0.8048], ["C", "2i", 0.4929, 0.865, 0.3556], ["H", "2i", -0.0214, 0.0569, 0.3576], ["H", "2i", 0.0632, 0.3288, 0.5437], ["H", "2i", 0.0837, 0.7688, 0.4631], ["H", "2i", 0.0896, 0.8426, 0.8248], ["H", "2i", 0.1014, 0.5657, 0.573], ["H", "2i", 0.0725, 0.6019, 0.2042], ["H", "2i", 0.0984, 0.1565, 0.9498], ["H", "2i", 0.205, 0.7607, 0.6594], ["H", "2i", 0.1226, 0.5114, 0.051], ["H", "2i", 0.1404, 0.1052, 0.7737], ["H", "2i", 0.2153, 0.8584, 0.992], ["H", "2i", 0.2685, 0.3292, 0.7084], ["H", "2i", 0.2878, 0.5933, 0.0543], ["H", "2i", 0.3698, 0.9301, 0.0223], ["H", "2i", 0.3365, 0.0365, 0.1864], ["H", "2i", 0.3935, 0.2234, 0.855], ["H", "2i", 0.3625, 0.6201, 0.2601], ["H", "2i", 0.3923, 0.7947, 0.4126], ["H", "2i", 0.4158, 0.8597, 0.7141], ["H", "2i", 0.4411, 0.5268, 0.818], ["H", "2i", 0.4556, 0.1351, 0.5504], ["H", "2i", 0.508, 0.4732, 0.3844], ["O", "2i", 0.063, 0.2621, 0.2138], ["O", "2i", 0.2452, 0.1042, 0.3947], ["O", "2i", 0.3351, 0.3882, 0.3463], ["O", "2i", 0.4318, 0.2956, 0.1212]], "relaxed_in": "r²SCAN+rVV10", "starting_structure": "a measured one from the Crystallography Open Database"}, "ground_state": {"method": "r²SCAN+rVV10", "program": "our DFT code", "energy_above_hull_meV_per_atom": 148, "magnetic_order": "none"}, "notes_on_the_results": {"notes": ["The rest of the states lies in shells that aren't named, such as most elements' outer s, or in no orbital, as between the atoms. At the conduction-band bottom it is so large that the named shells are a poor description.", "The remaining notes are on the crystal's structure and ground state.", "Its volume ends 7% smaller than in the measured structure from which it began. The calculation leaves out thermal and zero-point expansion."]}, "run_times": {"this_property": ["Our DFT code, r²SCAN+rVV10 single point with density of states (76 atoms, 36 k-points, 392-point k-mesh for the density of states): 2.8 min on 16 vCPUs (Intel Xeon)."]}}